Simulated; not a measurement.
{"formula": "Ba2Ca2P2O", "space_group": "I4/mmm", "property": "effective masses", "method": {"name": "r²SCAN+rVV10 without spin–orbit coupling or phonons, as the bare bands' conductivity masses, averaged over each edge's carriers at 300 K", "program": "The DFT code and BoltzTraP2 26.3.1", "known_error": "In our tests against HSE06 with spin–orbit coupling, r²SCAN's mean masses were 8% off for the electrons of 12 semiconductors and 13% off for the holes of nine, which were mostly too light."}, "notes": ["A carrier's mass is the harmonic mean over directions.", "The distance to the next band is the least at one k-point, among the states within 0.1 eV of the edge.", "Coordinates of k are in the reciprocal axes of the conventional cell."], "caution": "The crystal's structure or ground state is in some doubt; see the notes after the results.", "structure": {"cell": {"a": 4.629, "c": 16.609}, "sites": [["Ba", "4e", 0, 0, 0.1706], ["Ca", "4c", 0, 0.5, 0], ["P", "4e", 0, 0, 0.3759], ["O", "2a", 0, 0, 0]], "relaxed_in": "r²SCAN+rVV10", "starting_structure": "a calculated one, made by putting other elements into a structure from the Materials Project or the Crystallography Open Database and relaxing it with the learned potential PET-OMat"}, "values": {"electron_mass_mₑ": 0.28, "electron_masses_by_direction_mₑ": {"in the ab plane": 0.2, "along c": 1.3}, "electron_density_of_states_mass_mₑ": 0.35, "effective_density_of_conduction_states_at_300_K_per_cm3": 5.2e+18, "conduction_bottom_at": "zone-boundary point k = (0, 0, 1)", "distance_to_the_next_conduction_band_eV": 1.25, "hole_mass_mₑ": 0.38, "hole_masses_by_direction_mₑ": {"in the ab plane": 0.27, "along c": 1.8}, "hole_density_of_states_mass_mₑ": 0.85, "effective_density_of_valence_states_at_300_K_per_cm3": 2e+19, "valence_top_at": "zone-boundary point k = (0, 0, 1)", "distance_to_the_next_valence_band_eV": 0.0}, "ground_state": {"method": "r²SCAN+rVV10", "program": "dft", "energy_above_hull_meV_per_atom": 0, "magnetic_order": "none"}, "notes_on_the_results": {"notes": ["Two bands meet at the valence top.", "The remaining notes are on the crystal's structure and ground state.", "At its size, the gap in r²SCAN+rVV10 is typically 20 to 40% too narrow, by our tests, and can be under half the real one."]}, "run_times": {"this_property": ["r²SCAN+rVV10 single point with band energies, 3 runs (7 atoms, 147 k-points): from 8 s (bands at 1 k-point) to 14 s (bands at 70 k-points) on 4 vCPUs (AMD EPYC), summing to 35 s.", "r²SCAN+rVV10 single point with band energies, 4 runs (7 atoms, 147 k-points): from 7 s (bands at 136 k-points) to 11 s (bands at 320 k-points) on 16 vCPUs (AMD EPYC), summing to 34 s.", "BoltzTraP2, band interpolation and Boltzmann transport (7 atoms, 4 bands, 408 irreducible k-points): 14 s on 4 vCPUs (Intel Xeon).", "Together these used 12 vCPU-minutes."]}}